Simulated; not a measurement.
{"material": "LaRh2P2", "space_group": "P4/nmm (129)", "method": "Plane-wave PAW DFT in our DFT code, on a perfect, fully ordered crystal, which may really be disordered, or stable only at another pressure or temperature. The main method, r²SCAN, relaxed it at 0 K within its space group, and searched its primitive cell for a lower electronic or magnetic state. Its Fermi surface is in r²SCAN, PBEsol, LAK (the meta-GGA of Lebeda, Aschebrock and Kümmel), HSE06 and r²SCAN with spin–orbit coupling, all from that structure and any moments, with no further search. Spin–orbit coupling is left out unless it's named. The interpolated bands were cut into sheets at a row of energies, for a thermal mean at 295 K, and Chambers's formula was summed over the electrons' semiclassical orbits on them, without magnetic breakdown. Except in any section on phonons, the scattering isn't calculated. Every state is assumed to have either the same mean free path λ or the same relaxation time, whose size then cancels from the weak-field Hall coefficient. In r²SCAN with spin–orbit coupling the sheets are the program's coarser ones, since the run with the usual ones failed. The Hall tensors for assumed scattering in r²SCAN with spin–orbit coupling, at 295 K, and any bands' parts of them, come instead from further runs, in which our own code summed the weak-field limit of Chambers's formula over the sheets' triangles, with no orbits. Those sheets were cut at the usual accuracy, though in r²SCAN with spin–orbit coupling without the program's optional refinement.", "definitions": "The Hall tensor R is that of E = (R B) × J, and is negative for electrons. Its mean is a third of its trace. The Hall density is 1/|eR|, from that mean, and counts the carriers only for a single round pocket. ρλ is the resistivity times an equal path, and its mean is that of the mean conductivity. The Hall mobility is the size of the mean R over the mean resistivity, so in an anisotropic metal it mixes directions. It's left out where the anisotropy is extreme, or puts it above the mobility for every choice of axes. The ballistic conductance is per area of the named plane. x lies along a, y in the plane of a and b, and z at right angles to both.", "tests": "Our tests, as shares of a Hall tensor's largest component (or of 0.5e-10 m³/C, if that is more), for assumed scattering: in the main method, finer meshes and sheets moved about 4,000 metals' tensors at 0 K by a median 0.3%, about one in 100 by over 10%, and the worst by 56%. Our own sum over the triangles stands in for the orbits where the usual sheets failed, where ρλ differs over tenfold between directions, or where the tensors at 0 and 295 K lie very far apart. In PBEsol, VASP with BoltzTraP2 repeated 131 cells of up to 8 atoms within a median 2.5% for equal paths and 5% for equal times, though a tenth were over about 20% off, and the worst 73%. The finer settings moved the mean transverse magnetoresistance at 100 T nm by a median 0.3% of itself and up to 20%, where it's over 0.001%. HSE06's k-mesh is twice as coarse as the others', and neither it nor the phonons' meshes were tested.", "lab_check": "Our Hall coefficients missed their lab check, which was fixed beforehand for equal paths. In 15 nonmagnetic compounds at room temperature, two of them silicides and none an aluminide, the main method's differed from the measured ones by a median 59%, with one sign wrong, and 5 of 14 elements' signs were wrong too. For equal times the compounds' differed by 57%, with no sign wrong. With the phonons' own scattering they differed by 39%, with no sign wrong, in the 14 that gave a value. Most of the measurements are of films or were read off figures, and three doubtful ones were left out. Other studies of three of our worst misses, which we looked for only afterwards, differ from those used by up to tenfold and lie nearer to ours, so these figures may overstate our errors up to twofold.", "doubts": ["Some of these results are doubtful; see the notes after them."], "with_the_phonons'_scattering": "Its phonons weren't calculated, so its stability is unchecked too.", "Hall_coefficient_at_295_K_for_assumed_scattering_1e-10_m3_C": {"r²SCAN": {"equal_mean_free_paths": {"field along a": 5.22, "field along c": 3.58, "mean": 4.67}, "equal_relaxation_times": {"field along a": 5.33, "field along c": 3.42, "mean": 4.69}}, "PBEsol": {"equal_mean_free_paths": {"field along a": 6.2, "field along c": 4.6, "mean": 5.67}, "equal_relaxation_times": {"field along a": 4.35, "field along c": 3.67, "mean": 4.12}}, "LAK": {"equal_mean_free_paths": {"field along a": 5.58, "field along c": 3.31, "mean": 4.82}, "equal_relaxation_times": {"field along a": 4.82, "field along c": 3.39, "mean": 4.35}}, "HSE06": {"equal_mean_free_paths": {"field along a": 4.76, "field along c": 2.3, "mean": 3.94}, "equal_relaxation_times": {"field along a": 4.44, "field along c": 3.22, "mean": 4.03}}, "r²SCAN with spin–orbit coupling": {"equal_mean_free_paths": {"field along a": 5.58, "field along c": 4.29, "mean": 5.15}, "equal_relaxation_times": {"field along a": 5.01, "field along c": 3.86, "mean": 4.63}}}, "its_mean_for_equal_paths": {"sign": "All 5 methods with a value have it positive, though they share that assumption.", "range_across_methods_1e-10_m3_C": 1.73, "as_percent_of_their_mean_size": 36.0}, "from_that_mean": {"r²SCAN": {"sign": "as of holes", "Hall_density_1e22_per_cm3": 1.34, "Hall_density_per_atom": 0.226, "Hall_mobility_for_each_nm_of_path_cm2_V_s": 2.47}, "PBEsol": {"sign": "as of holes", "Hall_density_1e22_per_cm3": 1.1, "Hall_density_per_atom": 0.187, "Hall_mobility_for_each_nm_of_path_cm2_V_s": 3.03}, "LAK": {"sign": "as of holes", "Hall_density_1e22_per_cm3": 1.29, "Hall_density_per_atom": 0.22, "Hall_mobility_for_each_nm_of_path_cm2_V_s": 2.5}, "HSE06": {"sign": "as of holes", "Hall_density_1e22_per_cm3": 1.58, "Hall_density_per_atom": 0.269, "Hall_mobility_for_each_nm_of_path_cm2_V_s": 1.99}, "r²SCAN with spin–orbit coupling": {"sign": "as of holes", "Hall_density_1e22_per_cm3": 1.21, "Hall_density_per_atom": 0.206, "Hall_mobility_for_each_nm_of_path_cm2_V_s": 2.65}}, "by_band_in_r²SCAN_for_equal_paths": {"about": "The bands near the Fermi level, upwards in energy, but for those with next to no part. Two that a screw axis sticks together on a face of the zone count as one.", "bands": [{"percent_of_the_conductivity": 30.9, "part_of_the_mean_Hall_coefficient_1e-10_m3_C": 3.57}, {"percent_of_the_conductivity": 68.9, "part_of_the_mean_Hall_coefficient_1e-10_m3_C": 1.16}, {"percent_of_the_conductivity": 0.1, "part_of_the_mean_Hall_coefficient_1e-10_m3_C": -0.056}]}, "magnetoresistance": {"about": "The rise of the resistivity in a field, in % and to no finer than 0.001, for equal paths. It depends only on the field times the path. A mean is over fields and currents along x, y and z. These values have no lab check.", "transverse_mean": {"r²SCAN": {"100 T nm": 1.5, "1000 T nm": 41.0}, "PBEsol": {"100 T nm": 2.0, "1000 T nm": 45.0}, "LAK": {"100 T nm": 1.4, "1000 T nm": 39.0}, "HSE06": {"100 T nm": 1.5, "1000 T nm": 39.0}, "r²SCAN with spin–orbit coupling": {"100 T nm": 1.5, "1000 T nm": 44.0}}, "longitudinal_mean": {"r²SCAN": {"100 T nm": 0.86, "1000 T nm": 14.0}, "PBEsol": {"100 T nm": 1.0, "1000 T nm": 16.0}, "LAK": {"100 T nm": 0.83, "1000 T nm": 14.0}, "HSE06": {"100 T nm": 1.0, "1000 T nm": 19.0}, "r²SCAN with spin–orbit coupling": {"100 T nm": 0.62, "1000 T nm": 11.0}}, "in_r²SCAN_at_100_T_nm": {"field along x": {"current along x": 0.67, "current along y": 0.76, "current along z": 2.2}, "field along y": {"current along x": 0.76, "current along y": 0.67, "current along z": 2.2}, "field along z": {"current along x": 1.6, "current along y": 1.6, "current along z": 1.3}}}, "Fermi_surface": {"r²SCAN": {"rho_lambda_1e-16_ohm_m2": {"along a": 15.2, "along c": 37.3, "mean": 18.9}, "mean_speed_1e5_m_s": 4.13, "ballistic_conductance_1e15_S_m2": {"(001)": 0.263, "(100)": 0.46, "(110)": 0.446, "(101)": 0.437, "(111)": 0.432}}, "PBEsol": {"rho_lambda_1e-16_ohm_m2": {"along a": 15.2, "along c": 35.0, "mean": 18.7}, "mean_speed_1e5_m_s": 3.66, "ballistic_conductance_1e15_S_m2": {"(001)": 0.268, "(100)": 0.466, "(110)": 0.442, "(101)": 0.443, "(111)": 0.43}}, "LAK": {"rho_lambda_1e-16_ohm_m2": {"along a": 15.4, "along c": 38.0, "mean": 19.3}, "mean_speed_1e5_m_s": 4.34, "ballistic_conductance_1e15_S_m2": {"(001)": 0.259, "(100)": 0.452, "(110)": 0.44, "(101)": 0.43, "(111)": 0.425}}, "HSE06": {"rho_lambda_1e-16_ohm_m2": {"along a": 15.4, "along c": 46.1, "mean": 19.8}, "mean_speed_1e5_m_s": 5.45, "ballistic_conductance_1e15_S_m2": {"(001)": 0.231, "(100)": 0.452, "(110)": 0.435, "(101)": 0.425, "(111)": 0.42}}, "r²SCAN with spin–orbit coupling": {"rho_lambda_1e-16_ohm_m2": {"along a": 15.6, "along c": 38.3, "mean": 19.4}, "mean_speed_1e5_m_s": 3.93, "ballistic_conductance_1e15_S_m2": {"(001)": 0.257, "(100)": 0.449, "(110)": 0.435, "(101)": 0.427, "(111)": 0.421}}}, "at_0_K": {"Hall_coefficient_1e-10_m3_C": {"r²SCAN": {"equal_mean_free_paths": {"field along a": 6.24, "field along c": 5.43, "mean": 5.97}, "equal_relaxation_times": {"field along a": 5.59, "field along c": 5.23, "mean": 5.47}}}, "largest_change_of_a_component_with_finer_meshes_and_sheets_in_r²SCAN": {"equal_mean_free_paths": {"1e-10_m3_C": 0.11, "percent_of_the_largest_component": 1.8}, "equal_relaxation_times": {"1e-10_m3_C": 0.062, "percent_of_the_largest_component": 1.1}}}, "copper_calculated_likewise": {"Hall_coefficient_at_295_K_1e-10_m3_C": {"with_the_phonons'_scattering": {"r²SCAN": -0.399, "PBEsol": -0.389, "RPBE": -0.477}, "equal_mean_free_paths": {"r²SCAN": -0.357, "PBEsol": -0.358, "LAK": -0.35, "HSE06": -0.375}, "equal_relaxation_times": {"r²SCAN": -0.452, "PBEsol": -0.453, "LAK": -0.444, "HSE06": -0.472}}, "transverse_magnetoresistance_at_100_T_nm_percent": {"r²SCAN": 0.027, "PBEsol": 0.027, "LAK": 0.027, "HSE06": 0.028}}, "structure_in_r²SCAN": {"conventional_cell": {"lengths_A": [4.2025, 4.2025, 9.6055], "angles_deg": [90.0, 90.0, 90.0]}, "primitive_vectors_A": [[4.2025, 0.0, 0.0], [0.0, 4.2025, 0.0], [0.0, 0.0, 9.6055]], "fractional_sites": [["La", 0.5, 0.0, 0.258], ["La", 0.0, 0.5, 0.742], ["Rh", 0.0, 0.0, 0.0], ["Rh", 0.5, 0.5, 0.0], ["Rh", 0.5, 0.0, 0.6096], ["Rh", 0.0, 0.5, 0.3904], ["P", 0.0, 0.0, 0.5], ["P", 0.5, 0.5, 0.5], ["P", 0.5, 0.0, 0.8634], ["P", 0.0, 0.5, 0.1366]]}, "notes_on_the_results": {"doubts": ["In HSE06 the program warned of a possible lower state, with a gap or unpaired spins, though true metals can get that warning too. None was searched for.", "In r²SCAN its ρλ differs 2.5-fold between directions, so a polycrystal's Hall coefficient can lie far from this mean."]}, "run_times": ["r²SCAN relaxation of the crystal, with a search for lower electronic states, in our DFT code (10 atoms): 102 s on 32 vCPUs (AMD EPYC).", "r²SCAN Fermi sheets at 295 K, with their orbits in a magnetic field, in our DFT code (10 atoms): 192 s on 16 vCPUs (AMD EPYC).", "r²SCAN Fermi sheets at 0 K, with their orbits in a magnetic field, in our DFT code, 2 runs (10 atoms): 15 to 111 s each on 16 vCPUs (AMD EPYC, Intel Xeon).", "PBEsol Fermi sheets at 295 K, with their orbits in a magnetic field, in our DFT code (10 atoms): 187 s on 16 vCPUs (Intel Xeon).", "LAK Fermi sheets at 295 K, with their orbits in a magnetic field, in our DFT code (10 atoms): 121 s on 16 vCPUs (AMD EPYC).", "HSE06 Fermi sheets at 295 K, with their orbits in a magnetic field, in our DFT code (10 atoms): 374 s on 16 vCPUs (AMD EPYC 9755).", "r²SCAN with spin–orbit coupling Fermi sheets at 295 K, with their orbits in a magnetic field, in our DFT code, in which at least one calculation stopped for want of memory: 100 s on 16 vCPUs (AMD EPYC).", "r²SCAN with spin–orbit coupling Fermi sheets at 295 K, with their orbits in a magnetic field, in our DFT code (10 atoms): 38 s on 16 vCPUs (AMD EPYC).", "r²SCAN with spin–orbit coupling Fermi sheets at 295 K, for the sum over their triangles, in our DFT code (10 atoms): 154 s on 16 vCPUs (Intel Xeon)."]}